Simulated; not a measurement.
{"formula": "Na2Gd2Ti3O10", "space_group": "I4/mmm", "property": "surface energy and band edges", "of": {"face": "(1 0 1)", "terminations": ["Na, with O at 0.30 Å and TiO at 0.56 Å beneath it as cut", "O, with Gd at 0.21 Å beneath it as cut"]}, "method": {"name": "r²SCAN on a slab", "program": "dft"}, "notes": ["The slab's two sides differ, so its energy and stress are their means, and any pair of numbers is in the order of the terminations.", "The slab is bare and stoichiometric. A learned potential (PET-OMat, with Tb for Gd) chose its cut and starting positions, from which r²SCAN relaxed it, with its middle held.", "The remaining notes are on the crystal's structure and ground state.", "The gap in r²SCAN is typically 20 to 30% too narrow, by our tests.", "r²SCAN can choose the wrong magnetic order, or give one to a crystal that really has none."], "caution": "Some of these results are doubtful; see the notes after them.", "values": {"mean_surface_energy_J_per_m2": null, "ionisation_energy_eV": null, "electron_affinity_eV": null}, "structure": {"cell": {"a": 3.796, "c": 28.355}, "sites": [["Na", "4e", 0, 0, 0.2878], ["Gd", "4e", 0, 0, 0.4245], ["Ti", "2a", 0, 0, 0], ["Ti", "4e", 0, 0, 0.146], ["O", "4c", 0, 0.5, 0], ["O", "4e", 0, 0, 0.0675], ["O", "4e", 0, 0, 0.2077], ["O", "8g", 0, 0.5, 0.1306]], "relaxed_in": "r²SCAN", "starting_structure": "a calculated one from the Materials Project", "slab": {"atoms": 170, "thickness_A": 18.8, "surface_cell": {"a": 7.59, "b": 14.43, "gamma": 97.6}}}, "ground_state": {"method": "r²SCAN", "program": "dft", "energy_above_hull_meV_per_atom": 77, "magnetic_order": "antiferromagnetic"}, "notes_on_the_results": {"notes": ["More than 3.5 Å below the face, neighbouring atoms move 0.7 Å against each other as the slab relaxes, so it may no longer be a piece of this crystal. So its figures are unreliable, and none is given as a value.", "The cut breaks 14.7 Gd–O (2.46 to 2.86 Å), 14.7 Na–O (2.69 to 2.99 Å) and 5.5 Ti–O (1.90 to 1.95 Å) bonds per nm², for the two new faces together."], "on_the_method": {"known_error": "None applies, since it gives no value."}}, "run_times": {"this_property": ["The learned potential PET-OMat, first guess at the structure, which DFT may not use (34 atoms): 9 s on 4 vCPUs (AMD EPYC).", "The learned potential PET-OMat, screening and relaxations of candidate slabs, 6 runs: from 7 s (at most 96 atoms) to 11 min (at most 200 atoms, 8 faces) on 16 vCPUs (AMD EPYC), summing to 24 min.", "r²SCAN relaxation in a fixed cell, 7 runs (spin-polarised, cell with vacuum): from 18 s (34 atoms, 9 k-points, 4 steps) to 30 min (170 atoms, 6 k-points, 18 steps) on 16 vCPUs (Intel Xeon), summing to 58 min.", "r²SCAN single point, 2 runs (34 atoms, spin-polarised, cell with vacuum): 34 s (9 k-points) and 71 s (16 k-points) on 4 vCPUs (Intel Xeon).", "r²SCAN single point, 11 runs (spin-polarised): from 24 s (34 atoms, 32 k-points) to 11 min (170 atoms, 6 k-points, cell with vacuum) on 16 vCPUs (Intel Xeon), summing to 52 min.", "r²SCAN single point with band energies, 3 runs (spin-polarised, cell with vacuum): from 2.0 min (68 atoms, 16 k-points, bands at 28 k-points) to 18 min (170 atoms, 6 k-points, bands at 17 k-points) on 16 vCPUs (Intel Xeon), summing to 35 min.", "r²SCAN single point with band energies (34 atoms, 20 k-points, bands at 1 k-point, spin-polarised): 59 s on 4 vCPUs (Intel Xeon).", "HSE06 single point, 2 runs (34 atoms, spin-polarised): 95 s (20 k-points) and 4.0 min (9 k-points, cell with vacuum) on 16 vCPUs (Intel Xeon).", "Together these used 47 vCPU-hours.", "These runs were for 4 cuts of its faces together."]}}